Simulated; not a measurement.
{"formula": "Sr2CdBiAs", "space_group": "Cmc2_1", "property": "refractive index and optical absorption", "method": {"name": "r²SCAN with spin–orbit coupling, by independent particles, with the shift that would give HSE06's gap without the coupling, and without excitons, local fields or phonons", "program": "dft", "known_error": "In our tests it missed 15 measured gaps of compounds of Tl, Pb or Bi by 0.4 eV on average, mostly too low, and eight refractive indices were 4% too high."}, "notes": ["Each transition is smeared by 0.1 eV, which limits how well an onset is placed.", "The remaining notes are on the crystal's structure and ground state.", "The ground state's two gaps alone don't show whether spin–orbit coupling has inverted the bands.", "Without spin–orbit coupling, the gap in r²SCAN+rVV10 of a compound of Pb, Bi or Po can be far wider than the real one, as it is in PbTe and Bi₂Te₃.", "With spin–orbit coupling a gap in r²SCAN+rVV10 is usually too narrow, unless the bands are inverted, so it needn't be nearer the real one than the gap without."], "caution": "Some of these results are doubtful; see the notes after them.", "values": {"refractive_index_at_long_wavelengths": 3.38, "electronic_permittivity": 11.5, "refractive_index_at_589_nm": 4.02, "refractive_index_at_589_nm_by_polarisation": {"along a": 3.99, "along b": 4.18, "along c": 3.9}, "birefringence_at_long_wavelengths": 0.149, "birefringence_at_589_nm": 0.284, "abbe_number": null, "onset_of_direct_absorption_at_1_per_μm_eV": 0.69, "onset_above_band_gap_eV": 0.26, "onset_of_direct_absorption_at_10_per_μm_eV": 1.9, "direct_absorption_at_589_nm_per_μm": 15, "efficiency_of_an_ideal_solar_cell_0.5_μm_thick_by_direct_absorption_percent": 9.6}, "structure": {"cell": {"a": 4.638, "b": 18.202, "c": 7.381}, "sites": [["Sr", "4a", 0, 0.0215, 0], ["Sr", "4a", 0, 0.1891, 0.2953], ["Cd", "4a", 0, 0.4051, 0.1536], ["Bi", "4a", 0, 0.1769, 0.7741], ["As", "4a", 0, 0.4404, 0.7856]], "relaxed_in": "r²SCAN+rVV10", "starting_structure": "a calculated one, made by putting other elements into a structure from the Materials Project or the Crystallography Open Database and relaxing it with the learned potential PET-OMat"}, "ground_state": {"method": "r²SCAN+rVV10", "program": "dft", "energy_above_hull_meV_per_atom": 12, "magnetic_order": "none"}, "notes_on_the_results": {"notes": ["Every transition is moved up by 0.12 eV, which without the coupling would make the least direct gap 0.76 eV, as in HSE06. The coupling narrows r²SCAN's least direct gap by 0.33 eV, to 0.31 eV, which the shift makes 0.43 eV. It narrows r²SCAN's band gap by 0.33 eV, and the same change turns the 0.76 eV in HSE06 into 0.43 eV.", "The polarisations' onsets lie close together: their spread, from where one reaches 1 per μm to where all do, is 0.06 eV.", "Up to 7 eV, the mean ε₂, smoothed by 0.1 eV, has a peak of 16 at 3.1 eV.", "Light of 589 nm lies above the direct gap, so the index there is the real part of a complex one, which we haven't tested and which can change fast with the wavelength. The mean index rises by 0.2310 from 656 to 486 nm, for an Abbe number of 13.1, which doesn't count, since the crystal absorbs at or near those wavelengths.", "Sunlight (AM1.5G) offers 66.8 mA/cm² above the band gap of 0.43 eV, of which a film 500 nm thick on a mirror, with no reflection at its front, absorbs 58.6. With only the radiative loss of a perfect absorber with that gap, a film's efficiency would be 9.6%.", "Without the coupling, by the same functional and shift, absorption would reach 1 per μm at 1.01 eV, which is 0.25 eV above its band gap of 0.76 eV; the spread between polarisations would be 0.32 eV; at 589 nm the absorption would be 13 per μm and the index 3.94; a film's efficiency would be 20.9%.", "The coupling could be strong enough here to have inverted the bands, which this crystal's symmetry wouldn't show. If it has, this isn't an ordinary insulator's spectrum."]}, "run_times": {"this_property": ["r²SCAN single point, 2 runs (10 atoms): 13 s (36 k-points) and 27 s (120 k-points) on 4 vCPUs (Intel Xeon 6975P-C).", "r²SCAN single point with band energies, 2 runs (10 atoms, 120 k-points): 24 s (bands at 4 k-points) and 2.1 min (bands at 102 k-points) on 4 vCPUs (Intel Xeon).", "HSE06 single point with band energies (10 atoms, 48 k-points, bands at 1 k-point): 34 s on 16 vCPUs (Intel Xeon).", "r²SCAN+SOC single point with band energies (10 atoms, 48 k-points, with a search for the band edges over many further k-points): 12 s on 16 vCPUs (AMD EPYC).", "r²SCAN+SOC ground state and band symmetries (10 atoms, 144 k-points): 4.5 min on 16 vCPUs (Intel Xeon).", "r²SCAN+SOC single point with independent-particle optics (10 atoms, 80 k-points, 2,160-point k-mesh for the optics, 290 bands): 23 min on 16 vCPUs (Intel Xeon).", "r²SCAN single point with independent-particle optics (10 atoms, 80 k-points, 2,160-point k-mesh for the optics, 145 bands): 3.8 min on 16 vCPUs (Intel Xeon).", "r²SCAN single point with independent-particle optics (10 atoms, 135 k-points, 145 bands, k·p interpolation between the k-points): 1.9 min on 4 vCPUs (Intel Xeon).", "Together these used 9.0 vCPU-hours."]}}